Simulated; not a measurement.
{"formula": "TaPt", "space_group": "Pmma", "property": "magnetic ground state among collinear orders", "method": {"name": "r²SCAN", "program": "dft", "known_error": "On metals with no moment on V to Ni or in an f shell in our tests, it told rightly whether a magnet has a net moment or is an antiferromagnet in 4 of 7, gave moments to 7 of 18 that have no magnetic order, and made weak magnets' moments several times too large. Its competing phases and elements may have used any of our builds. Put on one zero, their energies agreed within 0.13 meV per atom in nine of ten, but about one magnetic run in fifty ended in another state."}, "notes": ["The moments are spins alone, and a site's is that within a sphere whose radius is about 0.4 of its atom's shortest bond.", "The values with spin–orbit coupling rest on a further run, with no atom moved and the spins started along c. All the others leave it out."], "caution": "Some of these results are doubtful; see the notes after them.", "values": {"magnetic_order": "antiferromagnetic", "kind_of_order_is_decided_in_this_method": false, "net_moment_μB_per_formula_unit": 0.0, "site_moments_μB": {"Ta": [0.25, -0.25], "Pt": [0.04, -0.04]}, "with_spin_orbit": {"sizes_of_spin_moments_μB": {"Ta": 0.21}}, "without_it_on_the_same_k_points": {"sizes_of_spin_moments_μB": {"Ta": 0.21}}, "list_of_orders": [{"order": "the ground state's order (spins opposed in none of the Ta–Ta pairs at 2.78 Å and all at 3.96 Å)", "energy_meV_per_magnetic_atom": -3.3}, {"order": "spins opposed in all of the Ta–Ta pairs at 2.78 Å and none at 3.96 Å", "energy_meV_per_magnetic_atom": -1.5}, {"order": "parallel spins", "energy_meV_per_magnetic_atom": 0}, {"order": "spins opposed in all of the Ta–Ta pairs at 2.78 Å and all at 3.96 Å", "energy_meV_per_magnetic_atom": 2.5}]}, "structure": {"cell": {"a": 4.659, "b": 2.784, "c": 5.005}, "sites": [["Ta", "2e", 0.25, 0, 0.1815], ["Pt", "2f", 0.25, 0.5, 0.6759]], "relaxed_in": "r²SCAN", "starting_structure": "a calculated one from the Alexandria database"}, "ground_state": {"method": "r²SCAN", "program": "dft", "energy_above_hull_meV_per_atom": 22}, "notes_on_the_results": {"notes": ["By their coarse meshes of k-points, the list's energies can be several meV off.", "The crystal lies 22 meV per atom above another structure of this formula, one built by analogy with a form of VPt, in space group P4/mmm.", "The magnetic order is undecided, since the lowest states are too close to rank with confidence. One of them has a net moment of 0.4 μB per formula unit, and the values are for another. Spins are parallel out to 2.95 Å, and opposed in all of the Ta–Ta pairs at 3.95 Å and in none at 4.06 Å. The spins form (001) layers 1.8 to 3.2 Å apart, two up and two down. DFT often gives a metal weak moments that the real one lacks, so this one's may not be real.", "This is the lowest state found from 13 collinear starts. The list's distances and energies, per Ta, are from rougher runs with fewer k-points, on the structure relaxed from parallel spins. With the two compared states relaxed and with the full k-points, this state lies 2.6 meV per Ta below parallel spins. The list leaves out the state without moments, which lies at +8.9."]}}